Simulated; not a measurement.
{"formula": "Rb3AgMg2Cl8", "space_group": "P-3m1", "property": "Bader charges", "method": {"name": "r²SCAN+rVV10, with Bader's analysis of the density", "program": "our DFT code", "known_error": "In our tests on over 100 crystals, our DFT code's and VASP's mean charges of an element differed by 0.01 e in the median, and by about 0.3 e at most, in perchlorates, where our DFT code's match a calculation with all the electrons."}, "notes": ["A Bader charge is not an oxidation state: in a salt it's usually smaller, and in an alloy it also counts how the atoms share the space.", "Our own script averages the atoms' charges, and gives any maximum of the density on a bond between two like atoms of a non-metal or metalloid to those atoms.", "The remaining notes are on the crystal's structure and ground state.", "r²SCAN+rVV10 puts Cu's and Ag's filled d levels too high, so such a compound's gap is typically 1 to 2 eV too narrow, and can close."], "structure": {"cell": {"a": 7.16, "c": 9.204}, "sites": [["Rb", "1a", 0, 0, 0], ["Rb", "2d", "1/3", "2/3", 0.3877], ["Ag", "1b", 0, 0, 0.5], ["Mg", "2d", "1/3", "2/3", 0.8035], ["Cl", "2d", "1/3", "2/3", 0.0504], ["Cl", "6i", 0.165, 0.835, 0.6908]], "relaxed_in": "r²SCAN+rVV10", "starting_structure": "a calculated one from the Alexandria database"}, "values": {"mean_charges_e": {"Rb": 0.89, "Ag": 0.64, "Mg": 1.71, "Cl": -0.84}, "mean_basin_volumes_Å3": {"Rb": 29.6, "Ag": 18.7, "Mg": 5.9, "Cl": 36.2}}, "ground_state": {"method": "r²SCAN+rVV10", "program": "our DFT code", "energy_above_hull_meV_per_atom": 71, "magnetic_order": "none"}, "run_times": {"this_property": ["Our DFT code, r²SCAN+rVV10 single point with Bader charges (14 atoms, 108 k-points): 31 s on 4 vCPUs (Intel Xeon)."]}}